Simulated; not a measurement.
{"material": "amorphous Hf₇₂Ti₂₈ oxide", "nominal_atomic_percent": {"Hf": 24.0, "O": 66.67, "Ti": 9.33}, "how_its_cells_were_made": "The learned potential PET-MAD-S 1.6 cooled 6 melts of about 100 atoms (starting temperature 4200 to 4500 K) at 93 to 99 K/ps, with its pressure corrected to DFT's, to 45% of their starting temperature, and then to 300 K in a few ps. VASP, in r²SCAN+rVV10 without spin, then relaxed each glass's atoms and volume at 0 K. Springs kept the hot anions from pairing. So fast a quench leaves more disorder than a real glass has, and the composition may really crystallise or unmix.", "cells": 6, "density": {"method": "The volume that VASP's r²SCAN+rVV10 gave after the learned potential's quench.", "known_error": "It was 4% from the measured density (root mean square) in 45 oxide glasses and dense films.", "g_per_cm3": 8.09}, "thermal_conductivity": {"method": "Calculated by the harmonic theory of Allen and Feldman, in r²SCAN+rVV10 without spin, by our plane-wave PAW DFT code. That relaxed each cell's atoms again at its volume, to 0.003 eV/Å, and found its force constants by perturbation theory, at 500 eV and Γ. They were interpolated to 4×4×4 wavevectors, with the long-ranged forces of the Born charges. A mode's diffusivity sums its couplings to the others by the heat flux, and we gave that sum's delta function a Gaussian's standard deviation of 1.2 meV, which is four spacings of the lower half of the modes. The modes have Bose–Einstein statistics, and the structure is frozen at every temperature. Anharmonicity, the long free paths of sound waves, any electrons' heat and a film's interfaces are left out.", "known_error": "It usually reads low, and it failed its check on films. For about 55 bulk oxide glasses at room temperature, it gave a median 0.8 of the measured value, and 0.65 to 1.1 for eight in ten. About a quarter of those were measured as diffusivities, which we multiplied by our own heat capacities. For 19 oxide and nitride films the median was 0.8 too, but that range was 0.5 to 1.6, and it predicted the changes between one laboratory's films no better than assuming none. In–Zn and In–Ga–Zn oxides read 0.45 to 0.75, and no oxide of Hf or Zr could be checked. Other temperatures are nearly unchecked, and the cold values can be much lower still, as Si₃N₄'s was at 100 K.", "numerical_tests": "In tests on three to fourteen oxide cells each, other k-points, a higher cutoff or HSE06 moved the value at 300 K by under 2%. Twice the atoms moved Al₂O₃'s by 2%, and SiO₂'s by −1 ± 8%. VASP's force constants, with our own sum, agreed within 3% in two cells.", "at_300_k_w_per_m_k": 0.882, "its_standard_error_over_the_cells": 0.02, "by_cell_at_300_k_w_per_m_k": {"1": 0.918, "2": 0.902, "3": 0.882, "4": 0.855, "5": 0.796, "6": 0.939}, "thermal_diffusivity_at_300_k_mm2_per_s": 0.339, "by_temperature_w_per_m_k": {"100 K": 0.405, "150 K": 0.576, "200 K": 0.71, "250 K": 0.809, "300 K": 0.882, "400 K": 0.974, "500 K": 1.03, "600 K": 1.06}}, "minimum_thermal_conductivity": {"method": "Cahill and Pohl's formula, for comparison, with the speeds of sound from Voigt's averages of VASP's r²SCAN+rVV10 elastic constants. For those a learned potential proposed how the ions follow a strain.", "known_error": "For about 75 oxides and nitrides, the value at 300 K was a median 1.0 times the measured one, and 0.7 to 1.6 for eight in ten. Such cells' Young's moduli average about a fifth under the measured ones, so the speeds are probably a tenth low.", "longitudinal_and_transverse_speeds_km_per_s": [5.04, 2.61], "at_300_k_w_per_m_k": 0.97, "at_high_temperature_w_per_m_k": 1.1}, "thermodynamics": {"method": "Our harmonic sums over the same r²SCAN+rVV10 modes of our DFT code, at constant volume.", "known_error": "They weren't checked against measurements. They leave out anharmonicity, expansion, the glass transition and the configurational entropy.", "heat_capacity_j_per_g_k": {"100 K": 0.128, "150 K": 0.196, "200 K": 0.25, "250 K": 0.291, "300 K": 0.321, "400 K": 0.36, "500 K": 0.382, "600 K": 0.395}, "vibrational_entropy_at_300_k_j_per_k_and_mole_of_atoms": 19.3, "zero_point_energy_mev_per_atom": 70.1}, "vibrations": {"method": "Our sums over the same harmonic r²SCAN+rVV10 modes and Allen–Feldman diffusivities of our DFT code, with the cells pooled. A participation ratio is 1 where all atoms share a mode's energy equally.", "known_error": "They weren't checked against measurements. In four cells of various glasses, VASP's wavenumbers agreed within about 5 cm⁻¹ (root mean square). So small a cell describes the lowest band poorly, and overstates a localised mode's participation ratio.", "columns": ["per cent of the modes", "their mean diffusivity in mm²/s", "per cent of the conductivity at 300 K", "their mean participation ratio at Γ", "per cent of the infrared intensity at Γ, by the Born charges of every cell"], "by_wavenumber_per_cm": {"0 to 50": [1.6, 0.863, 5.3, 0.19, 0.1], "50 to 100": [7.3, 0.485, 13.7, 0.21, 0.7], "100 to 150": [9.3, 0.37, 13.2, 0.25, 1.6], "150 to 200": [8.2, 0.328, 10.1, 0.32, 3.5], "200 to 250": [7.9, 0.275, 7.8, 0.37, 6.3], "250 to 300": [7.3, 0.293, 7.3, 0.38, 9.9], "300 to 350": [7.2, 0.302, 7.0, 0.38, 12.1], "350 to 400": [6.9, 0.32, 6.7, 0.37, 13.0], "400 to 450": [7.3, 0.325, 6.7, 0.37, 12.2], "450 to 500": [7.2, 0.319, 6.0, 0.36, 10.7], "500 to 550": [6.8, 0.293, 4.8, 0.32, 8.7], "550 to 600": [5.7, 0.287, 3.6, 0.3, 5.7], "600 to 650": [4.5, 0.303, 2.7, 0.29, 5.8], "650 to 700": [3.4, 0.31, 1.8, 0.29, 2.9], "700 to 750": [3.4, 0.312, 1.7, 0.27, 2.4], "750 to 800": [3.4, 0.231, 1.1, 0.2, 2.0], "800 to 850": [1.7, 0.138, 0.3, 0.13, 1.0], "850 to 900": [0.8, 0.168, 0.1, 0.07, 1.4], "900 to 950": [0.1, 0.114, 0.0, 0.04, 0.1]}}, "dielectric_response": {"method": "Perturbation theory in r²SCAN+rVV10 by our DFT code, on a shifted 2×2×2 mesh, with the ions' part from the harmonic modes at Γ. One soft mode can dominate that part in a cell, so these are medians over every cell.", "known_error": "These weren't themselves checked against measurements. In 356 oxide cells both constants were a median 2% above those of a method in VASP, whose static constant erred by about 25% against measured oxides. That one was 1.6 to 1.8 times too high for five of nine films with much La or Zr, and only 0.4 to 0.6 of the four highest measured constants, those of Nb₂O₅, SrTa₂O₆, LaLuO₃ and a bismuth borate.", "electronic_dielectric_constant": 4.73, "static_dielectric_constant": 21.4, "mean_born_charges_e": {"Hf": 5.14, "O": -2.51, "Ti": 4.73}}, "run_times": ["r²SCAN+rVV10 relaxation, perturbation theory with a field and Allen–Feldman sums in our DFT code, 6 runs (99 to 102 atoms): 745 to 1,155 s each on 16 vCPUs (AMD EPYC)."]}